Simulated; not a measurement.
{"formula": "MnRhPt6", "space_group": "P4/mmm", "property": "plasma frequency and Fermi velocity", "method": {"name": "r²SCAN", "program": "The DFT code and BoltzTraP2 26.3.1", "known_error": "In our tests on 28 metals, its plasma frequencies missed the measured ones by 13% in the median and were mostly too high, most of all in the magnets Fe and FeSn, at 1.7 and 2.6 times the measured."}, "notes": ["BoltzTraP2 interpolated the bands from 3825 irreducible k-points. The sums over the Fermi surface are at 300 K, without spin–orbit coupling. The plasma frequency is Drude's, unscreened. All electrons are taken to have one mean free path λ, which isn't calculated. Correlations that make electrons heavier are left out.", "These are the figures of the magnetic order that is given, and can change much with that order.", "The remaining notes are on the crystal's structure and ground state.", "The magnetic orders were compared without spin–orbit coupling, which is strong on Rh, and can change which is lowest.", "r²SCAN can give a metal moments that are too large, or that the real one lacks, and can choose the wrong order."], "structure": {"cell": {"a": 5.532, "c": 3.919}, "sites": [["Mn", "1a", 0, 0, 0], ["Rh", "1c", 0.5, 0.5, 0], ["Pt", "2f", 0, 0.5, 0], ["Pt", "4k", 0.2495, 0.2495, 0.5]], "relaxed_in": "r²SCAN", "starting_structure": "a calculated one from the Alexandria database"}, "values": {"plasma_frequency_eV": 4.61, "rms_fermi_velocity_1e5_m_per_s": 3.07, "resistivity_times_mean_free_path_1e-16_ohm_m2": 7.89, "lowest_plasma_frequency_eV": 4.05, "highest_plasma_frequency_eV": 4.87, "resistivity_times_mean_free_path_along_best_axis_1e-16_ohm_m2": 7.23, "resistivity_times_mean_free_path_along_worst_axis_1e-16_ohm_m2": 9.65}, "ground_state": {"method": "r²SCAN", "program": "dft", "energy_above_hull_meV_per_atom": 28, "magnetic_order": "antiferromagnetic"}, "notes_on_the_results": {"notes": ["The plasma frequency is 4.87 eV in the ab plane and 4.05 along c, with a root mean square of 4.61. On their own k-mesh, these sums have 1.30 states per eV and atom at the Fermi level.", "The resistivity times λ is 7.23 × 10⁻¹⁶ Ω m² in the ab plane and 9.65 along c, with a harmonic mean of 7.89.", "The remaining notes are on the crystal's structure and ground state.", "The crystal lies 28 meV per atom above another structure of this formula, one built by analogy with a form of MnPt₆Cu, in space group Fm-3m."]}, "run_times": {"this_property": ["r²SCAN single point with band energies, 33 runs (16 atoms, 392 k-points, spin-polarised): from 26 s (bands at 160 k-points) to 2.8 min (bands at 294 k-points) on 16 vCPUs, summing to 29 min.", "BoltzTraP2, band interpolation and Boltzmann transport, 5 runs (16 atoms, 36 bands): from 5 s (40 irreducible k-points) to 27 s (1,443 irreducible k-points) on 4 vCPUs (AMD EPYC), summing to 64 s.", "BoltzTraP2, band interpolation and Boltzmann transport (16 atoms, 36 bands, 3,825 irreducible k-points): 1.7 min on 32 vCPUs (AMD EPYC).", "Together these used 8.7 vCPU-hours."]}}